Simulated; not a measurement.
{"formula": "Be", "space_group": "P6_3/mmc", "property": "the optical frequencies, with the atoms that move in each", "method": {"name": "lattice dynamics at Γ, starting from the crystal as relaxed in PBE0", "program": "our DFT code", "run_in": "PBE0", "as_run": ["Our DFT code calculated the vibrations at Γ from displacements in PBE0, for the relaxed crystal. No second code here has checked a metal's vibrations in a hybrid."], "in_general": "The harmonic frequencies at the zone centre of the primitive cell are calculated in the ground state's own method and magnetic order, for a metal or an insulator. They leave out the longitudinal shift, anharmonicity and the rest of the zone, so they can't show that a crystal is stable. Against 15 or more crystals' measurements, r²SCAN's and HSE06's highest frequency was typically 2 or 3% off, more if soft. Our DFT code gives the force constants, or VASP the forces on displaced atoms, from which our own scripts take them. The scripts impose the crystal's symmetry and the acoustic sum rule, and find the modes."}, "structure": {"cell": {"a": 2.264, "c": 3.548}, "sites": [["Be", "2c", "1/3", "2/3", 0.25]], "relaxed_in": "PBE0", "starting_structure": "a measured one from the Crystallography Open Database"}, "values": {"lowest_optical_vibration_at_Γ_in_cm⁻¹": 489, "highest_vibration_at_Γ_without_the_longitudinal_shift_in_cm⁻¹": 715}, "notes_on_the_results": {"notes": ["Our DFT code calculated the vibrations at Γ from displacements in PBE0, for the relaxed crystal. No second code here has checked a metal's vibrations in a hybrid.", "Optical vibrations at Γ in cm⁻¹: 489 (×2), 715.", "The root mean square of all the frequencies at Γ, with the three acoustic ones as zero, is 406 cm⁻¹."]}, "run_times": {"this_calculation": ["Our DFT code, PBE0 finite-difference Γ-point phonons with their ground state (2 atoms, 15,979 k-points): 3.5 min on 32 vCPUs (AMD EPYC).", "Our DFT code, r²SCAN single point with band energies (2 atoms, 3,179 k-points, bands at 874 k-points): 2 s on 4 vCPUs (AMD EPYC).", "Together these used 1.8 vCPU-hours."]}}